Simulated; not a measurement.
{"formula": "RbHPO3F", "space_group": "P2_1/c", "property": "electric field gradients and quadrupole couplings", "method": {"name": "r²SCAN", "program": "dft", "known_error": "In our tests on 74 crystals, 83 quadrupole couplings of various elements lay typically 10% from the measured ones, and within 25% four times in five, though small ones can be far off."}, "notes": ["The gradients are for atoms at rest. Vzz is the tensor's principal value of largest size. A coupling is the size of eQVzz/h, for the isotope's tabulated quadrupole moment Q (Stone, IAEA, INDC(NDS)-0833, 2021). A site's number counts its element's sites in the structure's order.", "Our tests had no ²H. Where water or a CH₃, NH₃ or NH₄ group turns, a measured coupling is an average, and can be far smaller.", "The remaining notes are on the crystal's structure and ground state.", "The gap in r²SCAN is typically 20 to 30% too narrow, by our tests."], "caution": "Some of these results are doubtful; see the notes after them.", "values": {"sites": {"Rb1": {"Vzz_1e21_V_per_m2": 2.94, "asymmetry": 0.36, "Vzz_axis": "at 67° to its shortest bond (to O)", "isotope": "87Rb", "quadrupole_coupling_size_MHz": 9.48, "highest_NQR_line_MHz": 4.84}, "Rb2": {"Vzz_1e21_V_per_m2": -1.57, "asymmetry": 0.12, "Vzz_axis": "at 46° to its shortest bond (to O)", "isotope": "87Rb", "quadrupole_coupling_size_MHz": 5.08, "highest_NQR_line_MHz": 2.55}, "H1": {"Vzz_1e21_V_per_m2": 1.94, "asymmetry": 0.14, "isotope": "2H", "quadrupole_coupling_size_MHz": 0.134, "highest_NQR_line_MHz": 0.105}, "H2": {"Vzz_1e21_V_per_m2": 2.13, "asymmetry": 0.16, "isotope": "2H", "quadrupole_coupling_size_MHz": 0.147, "highest_NQR_line_MHz": 0.116}, "P1": {"Vzz_1e21_V_per_m2": 7.97, "asymmetry": 0.82}, "P2": {"Vzz_1e21_V_per_m2": 7.55, "asymmetry": 0.85}, "O1": {"Vzz_1e21_V_per_m2": 7.72, "asymmetry": 0.2, "isotope": "17O", "quadrupole_coupling_size_MHz": 4.78, "highest_NQR_line_MHz": 1.42}, "O2": {"Vzz_1e21_V_per_m2": 8.11, "asymmetry": 0.34, "isotope": "17O", "quadrupole_coupling_size_MHz": 5.02, "highest_NQR_line_MHz": 1.47}, "O3": {"Vzz_1e21_V_per_m2": 10.9, "asymmetry": 0.68, "isotope": "17O", "quadrupole_coupling_size_MHz": 6.72, "highest_NQR_line_MHz": 1.87}, "O4": {"Vzz_1e21_V_per_m2": 8.23, "asymmetry": 0.19, "isotope": "17O", "quadrupole_coupling_size_MHz": 5.1, "highest_NQR_line_MHz": 1.52}, "O5": {"Vzz_1e21_V_per_m2": 7.54, "asymmetry": 0.1, "isotope": "17O", "quadrupole_coupling_size_MHz": 4.67, "highest_NQR_line_MHz": 1.4}, "O6": {"Vzz_1e21_V_per_m2": 11.1, "asymmetry": 0.71, "isotope": "17O", "quadrupole_coupling_size_MHz": 6.89, "highest_NQR_line_MHz": 1.91}, "F1": {"Vzz_1e21_V_per_m2": 16.3, "asymmetry": 0.05}, "F2": {"Vzz_1e21_V_per_m2": 16.6, "asymmetry": 0.05}}}, "structure": {"cell": {"a": 7.426, "b": 15.616, "c": 9.082, "beta": 126.22}, "sites": [["Rb", "4e", 0.0197, 0.0494, 0.2752], ["Rb", "4e", 0.316, 0.2038, 0.7534], ["H", "4e", 0.2111, 0.5947, 0.6072], ["H", "4e", 0.3464, 0.6191, 0.028], ["P", "4e", 0.1346, 0.7008, 0.7211], ["P", "4e", 0.4937, 0.0339, 0.2324], ["O", "4e", 0.0397, 0.2317, 0.3672], ["O", "4e", 0.1274, 0.6358, 0.8395], ["O", "4e", 0.1653, 0.6581, 0.5809], ["O", "4e", 0.2622, 0.5023, 0.6208], ["O", "4e", 0.3098, 0.0238, 0.6639], ["O", "4e", 0.5016, 0.1094, 0.3505], ["F", "4e", 0.3702, 0.7527, 0.3531], ["F", "4e", 0.4867, 0.5837, 0.4105]], "relaxed_in": "r²SCAN", "starting_structure": "a measured one from the Crystallography Open Database"}, "ground_state": {"method": "r²SCAN", "program": "dft", "energy_above_hull_meV_per_atom": 0, "magnetic_order": "none"}, "notes_on_the_results": {"notes": ["Where the asymmetry is near 1, Vzz's sign and axis say little.", "The remaining notes are on the crystal's structure and ground state.", "Learned potentials relaxed some other structures of this formula and put them higher, and DFT didn't calculate them, so one may still be lower."]}, "run_times": {"this_property": ["r²SCAN single point with electric field gradients (56 atoms, 48 k-points): 29 s on 16 vCPUs (AMD EPYC)."]}}